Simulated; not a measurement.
{"title": "CHF₃ breaking its C–F bond, on bare Pd(111)", "sort": "an etchant's dissociation", "process": "chemical etching, by neutral molecules or atoms in a vacuum, with no ions, light or solvent", "equation": "the surface + CHF₃(g) → CHF₂ (on 1 Pd) + F (on 3 Pd)", "notation": "A star marks an atom that is bound to the rest of the solid, a dot a dangling bond, and (g) one molecule or atom in the gas.", "surface": "bare Pd(111).", "molecules": ["CHF₃, trifluoromethane"], "series": [{"series": "A molecule breaks one of its bonds on a bare surface (the surface: bare Pd(111))", "what_changes": "the etchant", "here": "CHF₃"}, {"series": "A molecule breaks one of its bonds on a bare surface (the etchant: CHF₃)", "what_changes": "the surface and its site", "here": "bare Pd(111)"}], "method": {"slab": "The slab was cut from the bulk crystal, with 4 atomic layers. The lowest 2 are held at the bulk's places. For this record DFT relaxed all but the 32 held atoms of the slab's 64 (Pd₆₄), in a periodic cell of 11.00 by 11.00 Å at 120° (1.05 nm²) that is 25 Å high.", "dft": "Plane-wave PAW DFT, with a cutoff of 570 eV (around which the plane waves fade out), a 3×3 mesh of k-points shifted from Γ by 0.5 and 0.5 of a step, Gaussian smearing of 0.2 eV and a dipole correction. Each gas is one molecule in a box, at the same cutoff. Structures were converged on r²SCAN+rVV10's own forces, to 0.03 eV/Å unless a doubt says otherwise, by our optimiser, in which a learned potential only chooses the next point. Each energy is then a single point with a search for lower electronic states, magnetic ones included. That search keeps the metal's magnetic order.", "search": "Paths were searched with the potential PET-MAD (PET-MAD-S 1.6, learned from r²SCAN without spin), with D3(BJ) added. From 2 choices of reacting atoms it relaxed 110 poses with the bonds half made, tried to climb from 20 of them to saddles, and drove the bonds from 10 other starts, and found 23 paths, repeats included. The choices were of these sorts: with only F drawn to Pd; with F drawn to Pd and C to Pd. 6 of the lowest paths were then tried in DFT. The record gives one that runs downhill from the gas if there is one, and otherwise the lowest, preferring those without side reactions. Each saddle has a negative curvature in DFT, and was followed down on both sides. A lower path, or another reaction altogether, may exist. Any barrier between the gas and the path's start wasn't searched for in DFT. Beside those counts, a second search from 36 new starts, with another learned potential, offered DFT two further paths. The path that is given came from it. The lowest product was sought from poses of the whole gas, and then by 420 relaxations in another learned potential, with the fragments set down at random sites or as in like cases' products. DFT relaxed 4 of the forms that those searches gave. The times that are listed leave out those searches' runs on the potentials.", "zero_point_terms": "They are harmonic, from the vibrations of 6 atoms at and around the reacting bonds, with all the others held."}, "known_errors": ["This sort of step hasn't been checked against measurements. Where 17 saddles from the same search were set against experiments, mostly for small molecules on silicon and metals, r²SCAN+rVV10's energy from the gas was off by 0.38 eV on average (70% of their mean size), and too low in 16. In a related check of 14 measured bonds of H, O, Cl and I atoms to metals, r²SCAN+rVV10 overbound by a mean 12% (28% in the four with a halogen), where RPBE erred by 5%.", "In a random 44 steps with a whole barrier, a harder search from another seed moved that by a mean 0.04 eV (3%), and lowered no highest saddle by over 0.05 eV, but in two it found only a barrier 0.3 or 0.5 eV (5 or 48%) higher. Of eight with a partial or stray path, it lowered one by 1.05 eV (75% of those barriers' mean). Of 11 with no barrier, it gave a saddle in one. ", "Energies are electronic ones, extrapolated to no smearing, with no zero-point, thermal or entropy terms and no spin–orbit coupling. They hold for this slab and coverage, and the slab's size wasn't varied for this case."], "doubts": ["Some of these results are doubtful; see the notes after them."], "reacting_bonds": {"mechanism_searched": "One C–F bond parts. The halves were drawn towards open atoms of the surface, but are free to end anywhere, or to part further.", "site_and_mechanism": "with only F drawn to Pd", "bonds_to_break": ["F67–C65"], "pairs_that_the_search_drew_together": ["Pd49–F67"]}, "outcome": "One saddle was found on the path. The lowest product found with no other bond of the gas parted is another form of CHF₂ (on 1 Pd) + F (on 3 Pd).", "values": [{"quantity": "barrier", "definition": "The energy of the saddle less that of the adsorbed complex. The path itself starts 0.03 eV above the latter, and no barrier between those two was calculated.", "eV": {"r²SCAN+rVV10": 1.91, "rev-vdW-DF2": 1.96, "RPBE": 2.37}, "agreement": "The slab's 2 methods with dispersion span 0.05 eV, or 3% of r²SCAN+rVV10's value.", "zero_point_term_to_add_eV": {"r²SCAN+rVV10": -0.16}}, {"quantity": "saddle's energy from the gas", "definition": "The energy of the saddle less that of the reactants apart. It's negative where the saddle lies below the gas's level.", "eV": {"r²SCAN+rVV10": 1.6, "rev-vdW-DF2": 1.78, "RPBE": 2.6}, "zero_point_term_to_add_eV": {"r²SCAN+rVV10": -0.16}}, {"quantity": "reverse barrier", "definition": "The energy of the saddle less that of the path's end.", "eV": {"r²SCAN+rVV10": 1.38, "rev-vdW-DF2": 1.26, "RPBE": 1.3}, "agreement": "The slab's 2 methods with dispersion span 0.12 eV, or 9% of r²SCAN+rVV10's value.", "zero_point_term_to_add_eV": {"r²SCAN+rVV10": -0.08}}, {"quantity": "largest rise", "definition": "Each method's own largest rise from one state to a later one, between the reactants and the products, among the states that it calculated. In r²SCAN+rVV10 it's from the adsorbed complex to the saddle.", "eV": {"r²SCAN+rVV10": 1.91, "rev-vdW-DF2": 1.96, "RPBE": 2.6}, "agreement": "The slab's 2 methods with dispersion span 0.05 eV, or 3% of r²SCAN+rVV10's value.", "zero_point_term_to_add_eV": {"r²SCAN+rVV10": -0.16}}, {"quantity": "adsorption energy", "definition": "The energy of the adsorbed complex less that of the reactants apart. It's negative where the gas binds, before it reacts. Only places near the reacting sites were searched.", "eV": {"r²SCAN+rVV10": -0.32, "rev-vdW-DF2": -0.17, "RPBE": 0.22}, "zero_point_term_to_add_eV": {"r²SCAN+rVV10": 0.0}}, {"quantity": "reaction energy", "definition": "The energy of the path's end less that of the reactants apart. It's negative where the step releases energy. The product is the minimum in which this path ends, and may not be the lowest.", "eV": {"r²SCAN+rVV10": 0.21, "rev-vdW-DF2": 0.53, "RPBE": 1.3}, "zero_point_term_to_add_eV": {"r²SCAN+rVV10": -0.08}}, {"quantity": "reaction energy to the lowest product found", "definition": "The energy of the same bond's splitting, to the lowest product of a separate search over sites and conformers, which a learned potential proposed and DFT relaxed. No path to that product was calculated. This case's series take this value. In it C65 is bonded to H66, F68, F69 and Pd50; F67 is bonded to Pd61, Pd49 and Pd64.", "eV": {"r²SCAN+rVV10": -0.03, "rev-vdW-DF2": 0.31, "RPBE": 1.12}, "agreement": "The slab's 2 methods with dispersion lie on both sides of zero, and span 0.34 eV."}], "rate_constants": {"about": "log₁₀ of rates in s⁻¹ over one saddle at one site, by harmonic transition-state theory. Each takes its method's energies, and r²SCAN+rVV10's quantum vibrations of the atoms that the zero-point terms cover, with those under 50 cm⁻¹ raised to that. The spread is that of the methods with dispersion. It isn't the whole error, since tunnelling, other paths, anharmonic motion and the other atoms' entropy are left out. None is given where a barrier is too low for the theory, or from a molecule that the method binds by under 3kT. They haven't been checked against measurements, and aren't rates of growth or etching.", "tables": [{"of": "From the gas over the saddle. It's for a free site and an ideal gas at 1 Torr, and holds while adsorbed molecules mostly desorb again. None is given where they would mostly fill the site.", "rates": [{"celsius": 25, "log10_per_second": {"r²SCAN+rVV10": -22.9, "rev-vdW-DF2": -26.0, "RPBE": -39.8}, "spread_in_decades": 3.1}, {"celsius": 250, "log10_per_second": {"r²SCAN+rVV10": -11.8, "rev-vdW-DF2": -13.6, "RPBE": -21.5}, "spread_in_decades": 1.8}, {"celsius": 600, "log10_per_second": {"r²SCAN+rVV10": -5.7, "rev-vdW-DF2": -6.7, "RPBE": -11.4}, "spread_in_decades": 1.0}]}, {"of": "From the adsorbed complex over the saddle. The molecule can desorb instead, so this doesn't rank gases by how readily they react.", "rates": [{"celsius": 25, "log10_per_second": {"r²SCAN+rVV10": -17.6, "rev-vdW-DF2": -18.3, "RPBE": null}, "spread_in_decades": 0.7}, {"celsius": 250, "log10_per_second": {"r²SCAN+rVV10": -4.7, "rev-vdW-DF2": -5.1, "RPBE": null}, "spread_in_decades": 0.4}, {"celsius": 600, "log10_per_second": {"r²SCAN+rVV10": 2.3, "rev-vdW-DF2": null, "RPBE": null}}]}, {"of": "Backwards from the path's end over the saddle.", "rates": [{"celsius": 25, "log10_per_second": {"r²SCAN+rVV10": -9.6, "rev-vdW-DF2": -7.5, "RPBE": -8.2}, "spread_in_decades": 2.1}, {"celsius": 250, "log10_per_second": {"r²SCAN+rVV10": -0.1, "rev-vdW-DF2": 1.2, "RPBE": 0.7}, "spread_in_decades": 1.3}, {"celsius": 600, "log10_per_second": {"r²SCAN+rVV10": 5.0, "rev-vdW-DF2": 5.8, "RPBE": 5.5}, "spread_in_decades": 0.8}]}]}, "notes": ["In rev-vdW-DF2 the atoms' moments differ much from r²SCAN+rVV10's in the surface before the step, the saddle, the path's end and the adsorbed complex.", "In RPBE the atoms' moments differ much from r²SCAN+rVV10's in the surface before the step, the saddle, the path's end and the adsorbed complex."], "states": {"about": "All of these are r²SCAN+rVV10's, unless a key names another method. An atom's number is its place in the cell, and a bonded neighbour is any atom within about 1.3 times the sum of the covalent radii, which at a saddle can be a mere contact. Energies count from the surface before the step, with any arriving gas far away. An imaginary wavenumber is from DFT's curvature along a direction that the optimiser's model gave, so its size is a lower limit. Stiff vibrations are the harmonic ones above 1300 cm⁻¹, of the atoms around the reacting bonds alone. Atoms' moments are Hirshfeld's. Where a molecule has no bound empty level, its LUMO is a state of its box. A d band's centre is taken from 10 eV below the Fermi level to 5 eV above. The dipole is the whole cell's, and is positive where its positive end is on top.", "in_order": [{"state": "the surface before the step", "is": "a minimum", "bonded_neighbours_Å": {"Pd49": "9 Pd at 2.75 to 2.76"}, "bader_charges_e": {"Pd49": -0.04}, "moments_muB": {"cell": 25.02, "Pd49": 0.33}, "work_function_eV": 5.27, "d_band_centres_from_the_fermi_level_eV": {"Pd49": -1.94}, "cell's_moment_by_method_muB": {"r²SCAN+rVV10": 25.0, "rev-vdW-DF2": 0.0, "RPBE": 0.0}, "dipole_e_Å": 0.0}, {"state": "the arriving gas", "is": "a molecule of CHF₃", "lengths_Å": {"F67–C65": 1.34}, "stiff_vibrations_per_cm": [1378, 1383, 3103], "bonded_neighbours_Å": {"C65": "H66 1.09, F68 1.34, F67 1.34, F69 1.34", "F67": "C65 1.34"}, "bader_charges_e": {"C65": 1.93, "F67": -0.67}, "homo_lumo_gap_eV": {"r²SCAN+rVV10": 9.86}}, {"state": "the adsorbed complex", "is": "a minimum off the path, the lowest that was found with the gas whole, which may lie at another site", "energy_eV": -0.32, "lengths_Å": {"F67–C65": 1.34, "H66–Pd53": 2.61, "F68–Pd54": 2.94}, "stiff_vibrations_per_cm": [1354, 1361, 3006], "bonded_neighbours_Å": {"Pd53": "9 Pd at 2.75 to 2.76", "Pd54": "9 Pd at 2.75 to 2.76", "C65": "H66 1.10, F69 1.33, F67 1.34, F68 1.34", "H66": "C65 1.10", "F67": "C65 1.34", "F68": "C65 1.34"}, "bader_charges_e": {"Pd53": -0.07, "Pd54": 0.0, "C65": 1.9, "H66": 0.09, "F67": -0.68, "F68": -0.68, "sum over the atoms from the gas": -0.04}, "moments_muB": {"cell": 25.0, "Pd53": 0.3, "Pd54": 0.33, "C65": 0.0, "H66": 0.0, "F67": 0.0, "F68": 0.0}, "work_function_eV": 5.39, "dipole_e_Å": -0.07}, {"state": "the path's start", "is": "a minimum", "energy_eV": -0.28, "lengths_Å": {"F67–C65": 1.35, "Pd49–F67": 3.84}}, {"state": "the saddle", "is": "a saddle", "energy_eV": 1.6, "lengths_Å": {"F67–C65": 1.86, "Pd49–F67": 2.35}, "imaginary_wavenumber_per_cm": 574, "stiff_vibrations_per_cm": [2011], "bonded_neighbours_Å": {"Pd49": "9 Pd at 2.69 to 2.84", "C65": "H66 1.18, F68 1.31, F69 1.31, Pd61 2.15", "F67": "none"}, "bader_charges_e": {"Pd49": 0.1, "C65": 1.48, "F67": -0.59, "sum over the atoms from the gas": -0.33}, "moments_muB": {"cell": 25.03, "Pd49": 0.41, "C65": -0.01, "F67": 0.03}, "work_function_eV": 5.26, "dipole_e_Å": 0.0, "other_bonds_since_the_reactants": "Pd61–C65 and Pd61–H66 formed"}, {"state": "the path's end", "is": "a minimum", "energy_eV": 0.21, "lengths_Å": {"F67–C65": 3.41, "Pd49–F67": 2.3}, "stiff_vibrations_per_cm": [1313, 3001], "bonded_neighbours_Å": {"Pd49": "F67 2.30, 9 Pd at 2.74 to 2.79", "C65": "H66 1.10, F68 1.35, F69 1.35, Pd61 1.99", "F67": "Pd52 2.20, Pd49 2.30, Pd64 2.30"}, "bader_charges_e": {"Pd49": 0.14, "C65": 1.18, "F67": -0.64, "sum over the atoms from the gas": -0.71}, "moments_muB": {"cell": 25.11, "Pd49": 0.41, "C65": -0.02, "F67": 0.1}, "work_function_eV": 5.51, "dipole_e_Å": -0.14, "other_bonds_since_the_reactants": "Pd52–F67, Pd61–C65 and Pd64–F67 formed"}]}, "structures": {"about": "Positions in Å of the reacting groups and the atoms that hold them, with the vacuum along +z. The minima and saddles are r²SCAN+rVV10's. The slab is periodic in its plane, so two bonded atoms may be printed a cell apart.", "the path's start": "Pd49 0.00 6.35 12.73; Pd52 1.38 3.97 12.73; Pd61 -2.75 6.36 12.72; Pd64 -1.37 3.97 12.73; C65 -2.48 5.09 15.96; H66 -3.01 5.45 15.07; F67 -1.47 4.27 15.60; F68 -3.31 4.39 16.75; F69 -1.97 6.10 16.66", "the saddle": "Pd49 0.08 6.36 12.72; Pd52 1.41 3.95 12.71; Pd61 -2.74 6.35 12.84; Pd64 -1.35 3.90 12.72; C65 -2.55 6.25 14.98; H66 -3.48 6.77 14.47; F67 -0.98 5.35 14.57; F68 -2.98 5.25 15.71; F69 -1.92 7.14 15.70", "the path's end": "Pd49 0.00 6.37 12.75; Pd52 1.40 3.96 12.74; Pd61 -2.78 6.37 12.88; Pd64 -1.39 3.96 12.75; C65 -2.82 6.40 14.87; H66 -3.73 6.92 15.21; F67 0.09 4.71 14.34; F68 -2.82 5.14 15.36; F69 -1.73 7.03 15.36"}, "notes_on_the_results": {"doubts": ["r²SCAN+rVV10 makes this slab magnetic, which is probably an artefact of the functional, and an adsorbate that quenches its moments pays for that."]}, "run_times": ["search for the step's paths with the learned potential PET-MAD and D3(BJ) (69 atoms): 1,967 s on 16 vCPUs (Intel Xeon).", "starts for a second search with the learned potential PET-MAD and D3(BJ) (69 atoms): 166 s on 8 vCPUs (Intel Xeon).", "searches for saddles and their ends with a learned potential, and not DFT (69 atoms): 126 s on one shared H100.", "single points on a second search's paths with the learned potential PET-MAD and D3(BJ) (69 atoms): 40 s on 4 vCPUs (AMD EPYC).", "r²SCAN+rVV10 relaxation, with the learned potential PET-MAD choosing the steps (64 atoms): 605 s on 16 vCPUs (AMD EPYC).", "r²SCAN+rVV10 single point, with a search for lower electronic states (64 atoms): 619 s on 16 vCPUs (Intel Xeon).", "r²SCAN+rVV10 relaxation of a molecule in the DFT code, with the learned potential PET-MAD choosing the steps (5 atoms): 20 s on 8 vCPUs (AMD EPYC).", "r²SCAN+rVV10 single point of a molecule in the DFT code, with a search for lower electronic states (5 atoms): 22 s on 8 vCPUs (AMD EPYC).", "r²SCAN+rVV10 search for saddles and their ends in the DFT code, with the learned potential PET-MAD choosing the steps (69 atoms): 12,243 s on 32 vCPUs (Intel Xeon).", "r²SCAN+rVV10 single point, with a search for lower electronic states, 9 runs (69 atoms): 461 to 659 s each on 32 vCPUs (AMD EPYC, AMD EPYC 9755, Intel Xeon).", "r²SCAN+rVV10 relaxation, with the learned potential PET-MAD choosing the steps, 6 runs (69 atoms): 613 to 805 s each on 32 vCPUs (AMD EPYC 9755, Intel Xeon, Intel Xeon 6975P-C).", "rev-vdW-DF2 single point, with a search for lower electronic states (69 atoms): 253 s on 32 vCPUs (AMD EPYC 9755).", "RPBE single point, with a search for lower electronic states (69 atoms): 325 s on 32 vCPUs (AMD EPYC 9755).", "rev-vdW-DF2 single point of a molecule in the DFT code, with a search for lower electronic states (5 atoms): 11 s on 8 vCPUs (AMD EPYC).", "RPBE single point of a molecule in the DFT code, with a search for lower electronic states (5 atoms): 7 s on 8 vCPUs (AMD EPYC).", "rev-vdW-DF2 single point, with a search for lower electronic states (64 atoms): 246 s on 16 vCPUs (AMD EPYC).", "RPBE single point, with a search for lower electronic states (64 atoms): 292 s on 16 vCPUs (AMD EPYC).", "rev-vdW-DF2 single points on 3 structures in the DFT code, with a search for lower electronic states (69 atoms): 1,461 s on 32 vCPUs (Intel Xeon).", "RPBE single points on 3 structures in the DFT code, with a search for lower electronic states (69 atoms): 424 s on 32 vCPUs (AMD EPYC).", "r²SCAN+rVV10 force constants by finite differences in the DFT code, 3 runs (69 atoms): 1,364 to 2,489 s each on 32 vCPUs (AMD EPYC, Intel Xeon).", "r²SCAN+rVV10 force constants by finite differences in the DFT code (5 atoms): 59 s on 8 vCPUs (AMD EPYC).", "r²SCAN+rVV10 force constants by finite differences in the DFT code (64 atoms): 1,200 s on 16 vCPUs (Intel Xeon)."]}